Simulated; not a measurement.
{"formula": "SrMgGa", "space_group": "P4/nmm", "property": "relaxed structure and formation energy", "method": {"name": "r²SCAN", "program": "dft", "known_error": "On alloys and other crystals with few anions or none in our tests, it missed measured formation enthalpies by 0.05 eV per atom and volumes by 1.5% on average. Its competing phases and elements may have used any of our builds. Put on one zero, their energies agreed within 0.13 meV per atom in nine of ten, but about one magnetic run in fifty ended in another state."}, "notes": ["A learned potential took the relaxation's first steps, and DFT finished it. No distortion of lower symmetry was looked for, except any that an order of spins or orbitals brings, so the crystal may be unstable against one.", "The hull is built from a list of measured and predicted phases of these elements, in the same method. Most of those were relaxed by a learned potential and then loosely by DFT, which in a few left the potential's cell as it was.", "The states at the Fermi level are averaged over about 0.1 eV.", "The formation energy is relative to fcc Sr (ferromagnetic in r²SCAN, unlike the real metal; the moments lower that metal by about 8 meV per Sr atom), hcp Mg and α-Ga.", "Our list of phases has no other structure of this formula, so none was compared."], "structure": {"origin_choice": 2, "cell": {"a": 4.641, "c": 7.723}, "sites": [["Sr", "2c", 0.25, 0.25, 0.3401], ["Mg", "2a", 0.75, 0.25, 0], ["Ga", "2c", 0.25, 0.25, 0.7849]], "relaxed_in": "r²SCAN", "before_relaxation": {"source": "a calculated one from the Alexandria database", "space_group": "P4/nmm", "origin_choice": 2, "cell": {"a": 4.642, "c": 7.855}, "sites": [["Sr", "2c", 0.25, 0.25, 0.3402], ["Mg", "2a", 0.75, 0.25, 0], ["Ga", "2c", 0.25, 0.25, 0.7821]]}}, "values": {"formation_energy_eV_per_atom": -0.382, "energy_above_hull_meV_per_atom": 0, "cohesive_energy_eV_per_atom": 2.5, "band_gap_eV": 0.0, "states_at_fermi_level_per_eV_per_atom": 0.55, "unenhanced_sommerfeld_coefficient_mJ_per_K2_per_mol_of_atoms": 1.29, "density_g_per_cm3": 3.63, "volume_Å3_per_atom": 27.73, "magnetic_order": "none", "dimensions_of_bonding": 3, "is_polar": false, "nearest_neighbours_Å": {"Mg–Ga": 2.85, "Sr–Ga": 3.42}, "neighbours": {"Sr": "5 Ga (4 at 3.42 and 1 at 3.44 Å), 4 Mg at 3.51 Å and 4 Sr at 4.11 Å", "Mg": "4 Ga at 2.85 Å, 4 Mg at 3.28 Å and 4 Sr at 3.51 Å [distorted cuboctahedron]", "Ga": "4 Mg at 2.85 Å and 5 Sr (4 at 3.42 and 1 at 3.44 Å)"}, "lowest_mixture_of_other_formulas": [{"formula": "SrMg2Ga2", "space_group": "I4/mmm", "share_of_atoms": 0.469, "formation_energy_eV_per_atom": -0.39, "structure_is_from": "OQMD"}, {"formula": "Sr8Ga7", "space_group": "P2_13", "share_of_atoms": 0.312, "formation_energy_eV_per_atom": -0.481, "structure_is_from": "the Materials Project"}, {"formula": "SrMg2", "space_group": "P6_3/mmc", "share_of_atoms": 0.219, "formation_energy_eV_per_atom": -0.111, "structure_is_from": "the Materials Project"}], "energy_above_that_mixture_meV_per_atom": -25}, "notes_on_the_results": {"notes": ["The relaxed crystal is itself among the listed phases, one from Alexandria.", "No lower state came from starting with parallel or opposed spins."]}, "run_times": {"relaxation_and_ground_state": ["The learned potential PET-MAD, first guess at the structure, which DFT may not use (6 atoms): 11 s on 4 vCPUs (AMD EPYC).", "r²SCAN single point, 10 runs: from 4 s (6 atoms, 192 k-points, light settings) to 15 s (12 atoms, 96 k-points, spin-polarised, light settings) on 4 vCPUs, summing to 98 s.", "r²SCAN single point (12 atoms, 96 k-points, spin-polarised, light settings): 11 s on 16 vCPUs (AMD EPYC).", "r²SCAN relaxation (6 atoms, 216 k-points, 5 steps): 12 s on 4 vCPUs (AMD EPYC).", "r²SCAN single point with band energies (6 atoms, 294 k-points, bands at 144 k-points): 10 s on 4 vCPUs (AMD EPYC).", "Together these used 12 vCPU-minutes."]}}